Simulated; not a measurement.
{"property": "adsorption energy", "adsorbate": "SiH4", "adsorbate_name": "silane", "adsorbate_formula": "H4Si", "surface": "α-quartz SiO₂(0001) with 9.7 geminal silanols per nm²", "series": ["Adsorption of the hydrides of Si, P, S and Cl on α-quartz SiO₂(0001) with 9.7 geminal silanols per nm², changing the element", "Adsorption of the chlorosilanes on α-quartz SiO₂(0001) with 9.7 geminal silanols per nm², changing the number of Cl", "Adsorption of the methylsilanes on α-quartz SiO₂(0001) with 9.7 geminal silanols per nm², changing the number of methyl groups", "Adsorption of the dimethylaminosilanes on α-quartz SiO₂(0001) with 9.7 geminal silanols per nm², changing the number of amino groups", "Adsorption of SiHx on α-quartz SiO₂(0001) with 9.7 geminal silanols per nm², changing the number of H", "Adsorption of the compounds SiX4 on α-quartz SiO₂(0001) with 9.7 geminal silanols per nm², changing the ligands", "Adsorption of the compounds MH4 on α-quartz SiO₂(0001) with 9.7 geminal silanols per nm², changing the central atom M", "Adsorption of SiH4 on hydroxylated SiO₂, changing its form and face", "Adsorption of SiH4 on α-quartz SiO₂(0001), changing how the surface is ended"], "definition": "The energy of the slab with one adsorbate, less those of the relaxed clean slab and the free adsorbate, so that a negative one means binding. It has no zero-point, thermal or spin–orbit term.", "method": "Plane-wave PAW DFT, with a dipole correction and Gaussian smearing of 0.01 eV, extrapolated to none. r²SCAN+rVV10 relaxed the slabs at a cutoff of 570 eV with the Γ point. rev-vdW-DF2, RPBE-D3, HSE06-D3 and ωB97M-V are self-consistent single points on those structures, at 510 eV (570 for ωB97M-V). D3 is the dftd3 library's, with zero damping for RPBE and Becke–Johnson damping for HSE06. The free adsorbate is in a box, at Γ. The DFT code's cutoffs are the middle of a smooth edge, and its single points have its search for lower electronic states. The slab's runs have no spin, and that with the adsorbate was tested for a magnetic state.", "slab": "The slab was cut from the bulk crystal, with five planes of Si. Its lowest layers are held at the bulk's places, and their cut bonds are capped with OH. Its top was annealed with the learned potential PET-MAD-S 1.6, and r²SCAN+rVV10 then chose among several forms. Its cell has 35 Si, 84 O and 28 H, and one adsorbate on one side, which is 0.70 per nm².", "search": "The learned potential PET-MAD with D3 and another learned potential proposed poses from 208 starts and 68 further moves. DFT took a few steps in 10 trials, and went on to relax 4. The search was for the whole molecule, and didn't look for its reactions, whose products may lie much lower. Starts were put in contact, so a barrier may lie between the gas and a structure here.", "known_errors": "Against 14 measured energies of small molecules on hydroxylated silica, r²SCAN+rVV10 failed our check. It missed them by 0.51 eV on average (95% of their mean), mostly binding too strongly, and changes between like cases by 0.30 eV (326%). The other methods' errors in the energies were 83% in rev-vdW-DF2, 78% in RPBE-D3, 101% in HSE06-D3 and 93% in ωB97M-V. All but one of those cases set a powder against the best site of a small patch of glass, which has deep hollows and strained Si. They leave out additions across a Si–O bond, by a rule made after the first results. On quartz, the one crystal, r²SCAN+rVV10's error was 5%. None of those adsorbates had Si. In 76 adsorptions of molecules on silicon and, less often, its oxide and nitride, mostly weak ones, the mean differences from our values corrected to CCSD(T) were 8% (0.05 eV) for r²SCAN+rVV10, 10% for rev-vdW-DF2, 12% for ωB97M-V, 15% for RPBE-D3 and 17% for HSE06-D3. In 70 random cases, two searches that were at least as thorough as this one differed by over 0.05 eV in five (by up to 1.2 eV, or about 50%), and in a sixth only one of them found a minimum with the molecule whole. So a lower structure is missed in a few per cent or more. In 25 cases, 1.3 to 2 times the area moved the energy by 0.02 eV on average (1%), and 0.19 at most. In 27 cases on nine crystalline faces, a slab half as thick again moved it by 0.01 eV on average (1%) and 0.08 at most, but on rutile TiO₂(110) the thickness moved it by up to 0.3 eV (12%).", "adsorption_energy_eV": {"r²SCAN+rVV10": -0.21, "rev-vdW-DF2": -0.17, "RPBE-D3": -0.18, "HSE06-D3": -0.22, "ωB97M-V": -0.22}, "agreement": "The 5 functionals agree on the sign. They span 0.05 eV, or 24% of r²SCAN+rVV10's value.", "in_r²SCAN+rVV10": {"geometry": {"about": "A bond here is a distance within 0.4 Å of the sum of two covalent radii, or 0.3 Å with H.", "binding": "No atom of it is within bonding distance of the surface, and it has no ordinary hydrogen bond.", "pair_that_comes_nearest_to_a_bond_ang": {"adsorbate Si to surface O": 3.39}, "height_of_its_lowest_Si_over_the_outermost_O_ang": 2.67, "its_most_changed_bonds_free_and_adsorbed_ang": {"Si–H": [[1.481, 1.483], [1.481, 1.48], [1.481, 1.481], [1.481, 1.481]]}, "largest_move_in_the_slab_but_for_H_ang": {"O": 0.02}, "shortest_distance_to_its_periodic_images_ang": 10.65}, "parts_of_the_energy_eV": {"straining_the_slab": 0.0, "straining_the_adsorbate": 0.0, "joining_the_two_in_those_shapes": -0.21}, "rVV10's_term_within_the_whole_eV": -0.12, "bader_charges_e": {"net_on_the_adsorbate's_atoms": 0.01}, "dipole_of_the_free_adsorbate_debye": 0.0, "shift_of_the_vacuum_level_on_adsorption_eV": -0.03, "vibrations": {"about": "Harmonic and unscaled. The slab is fixed. Modes against the surface are rough, and those under 100 cm⁻¹ aren't listed.", "free_per_cm": [2243, 2243, 2242, 2233, 977, 977, 908, 907, 907], "adsorbed_per_cm": [2247, 2244, 2242, 2233, 976, 973, 908, 906, 901, 194, 155], "change_of_zero_point_energy_on_adsorption_eV": 0.03}, "structure": {"about": "In Å, from the slab's nearest atom, with z along the outward normal.", "cell_ang": [[12.878, 0.0, 0.0], [-6.439, 11.153, 0.0], [0.0, 0.0, 26.0]], "adsorbate": ["Si -2.73 0.32 2.64", "H -1.62 0.58 3.57", "H -2.20 0.30 1.25", "H -3.75 1.39 2.75", "H -3.35 -0.99 2.94"], "nearest_atoms_of_the_slab": ["H 0.00 0.00 0.00", "H -1.29 -1.96 0.09", "H -2.21 2.80 0.09", "O -2.76 -0.18 -1.42", "H -4.60 1.59 -0.02", "O -4.93 -0.19 0.10", "O -0.33 -1.78 0.10", "O 0.42 0.86 -0.21", "O -1.26 3.00 0.10", "Si -4.01 -1.08 -0.92", "O -4.19 2.45 -0.22", "O -3.27 -2.34 -0.22", "Si -0.33 2.11 -0.91", "H -3.68 -3.20 -0.02", "H -5.88 -0.38 0.09", "O -1.25 1.75 -2.21"]}}, "orbital_levels_from_the_vacuum_eV": {"about": "A thin slab's edges differ from a thick crystal's, and may be those of either face. An empty level within 1.2 eV of the vacuum is left out.", "r²SCAN+rVV10": {"clean_slab_over_the_whole_zone": {"highest_filled": -8.37, "lowest_empty": -1.91}, "free_adsorbate": {"highest_filled": -8.83}, "with_the_adsorbate_on_the_mesh": {"highest_filled": -8.35, "lowest_empty": -1.87, "shares_of_those_on_the_adsorbate": [0.0, 0.01]}}, "HSE06": {"clean_slab_over_the_whole_zone": {"highest_filled": -9.29, "lowest_empty": -1.64}, "free_adsorbate": {"highest_filled": -9.45}, "with_the_adsorbate_on_the_mesh": {"highest_filled": -9.27, "lowest_empty": -1.61, "shares_of_those_on_the_adsorbate": [0.02, 0.02]}}}, "runs_below": "They are those on the slab with its adsorbate, and any that ran out of memory. The references' had like inputs, and are left out with their warnings. The first steps were stopped after six on purpose, which the DFT code can call a failure.", "run_times": ["relaxations with a learned potential, and not DFT, 2 runs (152 atoms): 1 to 11 s each on one shared H100.", "anneals by molecular dynamics, and relaxations with a learned potential, and not DFT (152 atoms): 15 s on one shared H100.", "search for poses with the learned potential PET-MAD-S 1.6.0 and D3 (152 atoms): 1,557 s on 16 vCPUs (AMD EPYC).", "r²SCAN+rVV10 first steps from several poses in the DFT code, 3 runs (152 atoms): 126 to 196 s each on 8 vCPUs (AMD EPYC).", "r²SCAN+rVV10 relaxation, 3 runs (152 atoms): 21 to 93 s each on 8 vCPUs (AMD EPYC).", "r²SCAN+rVV10 forces at displaced structures, for vibrations, in the DFT code (152 atoms): 561 s on 8 vCPUs (AMD EPYC).", "r²SCAN+rVV10 single point, 2 runs (152 atoms): 69 to 108 s each on 8 vCPUs (AMD EPYC).", "rev-vdW-DF2 and RPBE single points (152 atoms): 26 s on 8 vCPUs (AMD EPYC).", "HSE06 single point (152 atoms): 14 s on one H200.", "ωB97M-V single point (152 atoms): 21 s on one H200."]}